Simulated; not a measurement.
{"formula": "Sc3Ga", "space_group": "Immm", "property": "electric field gradients and quadrupole couplings", "method": {"name": "r²SCAN", "program": "dft", "known_error": "In our tests on 74 crystals, 83 quadrupole couplings of various elements lay typically 10% from the measured ones, and within 25% four times in five, though small ones can be far off."}, "notes": ["The gradients are for atoms at rest. Vzz is the tensor's principal value of largest size. A coupling is the size of eQVzz/h, for the isotope's tabulated quadrupole moment Q (Stone, IAEA, INDC(NDS)-0833, 2021). A site's number counts its element's sites in the structure's order."], "caution": "Some of these results are doubtful; see the notes after them.", "structure": {"cell": {"a": 3.506, "b": 4.774, "c": 10.316}, "sites": [["Sc", "2a", 0, 0, 0], ["Sc", "4j", 0.5, 0, 0.2829], ["Ga", "2c", 0.5, 0.5, 0]], "relaxed_in": "r²SCAN", "starting_structure": "a calculated one from the Alexandria database"}, "values": {"sites": {"Sc1": {"Vzz_1e21_V_per_m2": -2.45, "asymmetry": 0.65, "isotope": "45Sc", "quadrupole_coupling_size_MHz": 13.0, "highest_NQR_line_MHz": 2.66}, "Sc2": {"Vzz_1e21_V_per_m2": 3.65, "asymmetry": 0.15, "isotope": "45Sc", "quadrupole_coupling_size_MHz": 19.4, "highest_NQR_line_MHz": 4.16}, "Ga": {"Vzz_1e21_V_per_m2": 1.19, "asymmetry": 0.4, "Vzz_axis": "along a", "isotope": "69Ga", "quadrupole_coupling_size_MHz": 4.92, "highest_NQR_line_MHz": 2.52}}}, "ground_state": {"method": "r²SCAN", "program": "dft", "energy_above_hull_meV_per_atom": 50, "magnetic_order": "none"}, "notes_on_the_results": {"notes": ["By Löwdin's projections, Ga's p orbital along the axis of Vzz holds 0.86 electrons, and the two across it 1.00 each on average. These counts move charge from anions to cations, so they compare only between sites with like neighbours, and to about 0.03 electron. In our tests an imbalance of under 0.2 electron followed the gradient poorly.", "At Sc1 and Sc2, a coarser mesh of k-points may change the gradient by up to a quarter, or by 0.04 × 10²¹ V/m² where it is small.", "The remaining notes are on the crystal's structure and ground state.", "Another structure of this formula, one from the Materials Project in space group P6_3/mmc, lies 23 meV per atom below the crystal."]}, "run_times": {"this_property": ["r²SCAN single point with electric field gradients, 2 runs (4 atoms): 9 s (4,608 k-points) and 19 s (11,979 k-points) on 16 vCPUs (AMD EPYC).", "r²SCAN single point (4 atoms, 2,560 k-points): 42 s on 4 vCPUs (Intel Xeon).", "Together these used 10 vCPU-minutes."]}}